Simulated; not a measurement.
{"formula": "MgTi8O16", "space_group": "P1", "property": "effective masses", "method": {"name": "r²SCAN+U without spin–orbit coupling or phonons, as the bare bands' conductivity masses, averaged over each edge's carriers at 300 K", "program": "The DFT code and BoltzTraP2 26.3.1"}, "notes": ["A carrier's mass is the harmonic mean over directions.", "The distance to the next band is the least at one k-point, among the states within 0.1 eV of the edge.", "A density-of-states mass is that of one band with both spins which would hold as many carriers.", "The moments are held in their order, which a real crystal may have lost at 300 K. Another order, even of nearly the same energy, can halve or double a heavy mass.", "Values are capped at 50 mₑ. A heavier mass is only rough, and the interpolation's noise can make it far too light.", "These masses can depend strongly on the U, and with the same U two codes differed by a quarter in one of our tests. Real carriers in such a crystal may hop as small polarons, which are left out.", "Coordinates of k are in the reciprocal axes of the conventional cell.", "The remaining notes are on the crystal's structure and ground state.", "r²SCAN+U can choose the wrong magnetic order, or give one to a crystal that really has none.", "A U can give moments to a compound with one d electron that really has none, as it does the metal SrVO₃, and VO₂, whose ions really pair.", "With a U, an order of the d orbitals can distort a crystal far more than it really does."], "caution": "Some of these results are doubtful; see the notes after them.", "values": {"electron_mass_mₑ": 6.3, "electron_masses_by_direction_mₑ": {"at 20° from a": 4.3, "at 14° from [1−1−1]": 7.3, "at 24° from the normal to the ac plane": 9.0}, "electron_density_of_states_mass_mₑ": 5.6, "effective_density_of_conduction_states_at_300_K_per_cm3": 3.3e+20, "conduction_bottom_at": "near k = (−0.3, 0.34, 0.03)", "distance_to_the_next_conduction_band_of_its_spin_eV": 0.02, "distance_to_the_conduction_bottom_of_the_other_spin_eV": 0.08, "hole_mass_mₑ": 5.9, "hole_masses_by_direction_mₑ": {"at 21° from [1−10]": 3.7, "at 22° from a": 4.4, "normal to the ab plane": "over 50"}, "hole_density_of_states_mass_mₑ": 3.5, "effective_density_of_valence_states_at_300_K_per_cm3": 1.6e+20, "valence_top_at": "zone-boundary point k = (0, 0.5, 0)", "distance_to_the_next_valence_band_of_its_spin_eV": 0.23, "distance_to_the_valence_top_of_the_other_spin_eV": "over 3"}, "structure": {"cell": {"a": 5.301, "b": 5.577, "c": 9.343, "alpha": 88.4, "beta": 87.05, "gamma": 89.23}, "sites": [["Mg", "1a", 0, 0, 0], ["Ti", "1a", 0.1116, 0.5708, 0.8525], ["Ti", "1a", 0.1305, 0.0995, 0.6207], ["Ti", "1a", 0.3727, 0.6053, 0.3772], ["Ti", "1a", 0.4161, 0.1143, 0.1404], ["Ti", "1a", 0.5861, 0.8914, 0.8542], ["Ti", "1a", 0.6309, 0.3956, 0.6218], ["Ti", "1a", 0.8732, 0.9076, 0.3763], ["Ti", "1a", 0.8865, 0.4327, 0.1435], ["O", "1a", 0.0388, 0.1024, 0.2146], ["O", "1a", 0.0505, 0.6103, 0.2676], ["O", "1a", 0.1642, 0.3379, 0.0019], ["O", "1a", 0.1714, 0.8462, 0.4812], ["O", "1a", 0.3182, 0.3591, 0.5041], ["O", "1a", 0.3301, 0.8578, 0.9998], ["O", "1a", 0.4471, 0.6166, 0.7724], ["O", "1a", 0.4521, 0.1107, 0.7311], ["O", "1a", 0.5484, 0.3977, 0.2266], ["O", "1a", 0.5539, 0.9003, 0.266], ["O", "1a", 0.6719, 0.6559, 0.4816], ["O", "1a", 0.6765, 0.1565, 0.002], ["O", "1a", 0.8195, 0.1445, 0.504], ["O", "1a", 0.8353, 0.666, 0.9997], ["O", "1a", 0.9559, 0.3877, 0.7297], ["O", "1a", 0.9572, 0.8925, 0.787]], "relaxed_in": "r²SCAN+U (U = 1.4 eV on Ti)", "starting_structure": "a calculated one from the Materials Project"}, "ground_state": {"method": "r²SCAN+U", "program": "dft", "energy_above_hull_meV_per_atom": 57, "magnetic_order": "ferromagnetic", "kind_of_order_is_decided_in_this_method": false}, "notes_on_the_results": {"notes": ["Holes, whose edge lies at the zone-boundary point k = (0, 0.5, 0): 3.71 mₑ at 21° from [1−10], 4.41 at 22° from a and 62 normal to the ab plane, with a harmonic mean of 5.86. Their density-of-states mass, that of one band with both spins which would hold as many carriers as all their valleys do, is 3.45 mₑ. At the edge's own wavevector, the next band of its spin lies 0.36 eV lower. Among the states within 0.1 eV of the edge, that vertical distance falls to about 0.23 eV. The other spin's edge lies about 3.08 eV lower.", "The gap of these bands, 0.55 eV, is well under HSE06's, 1.18, but HSE06 can overstate the gaps of such compounds, so either may be the nearer.", "The real crystal may be a metal, without these band edges.", "The remaining notes are on the crystal's structure and ground state.", "The crystal's relaxation began in space group P-1 with 25 atoms in the primitive cell, and didn't keep that symmetry.", "The magnetic order is undecided, since the lowest states are too close to rank with confidence."], "on_the_method": {"known_error": "We have no test on magnets or on bands as narrow as its electrons' and holes', whose masses depend strongly on the functional and the U, and whose real carriers often hop as small polarons."}}, "run_times": {"this_property": ["r²SCAN+U single point with band energies, 6 runs (25 atoms, 147 k-points, spin-polarised): from 53 s (bands at 1 k-point) to 3.0 min (bands at 320 k-points) on 16 vCPUs (AMD EPYC), summing to 11 min.", "BoltzTraP2, band interpolation and Boltzmann transport (25 atoms, 14 bands, 359 irreducible k-points): 12 s on 4 vCPUs (AMD EPYC).", "Together these used 2.9 vCPU-hours."]}}